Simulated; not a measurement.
{"material": "Ni(001) on AlPO₄(10−12) (berlinite structure)", "family": "metal films on oxides and halides", "design": {"metal": "Ni(001)", "substrate": "AlPO4(10-12)"}, "interface": "Ni(001) on AlPO₄(10−12) (berlinite structure)", "metal_structure": "fcc", "model": "A clean film on a clean face, at 0 K. It is strained to a common cell with at least six of its atoms to a layer, and never to a smaller one or a multiple of that, even where the two lattices match, so it usually meets the face at many different sites. The work of adhesion is the work to part them, or twice the metal's surface energy if that is less. The contact angle follows from it by the Young–Dupré equation.", "method": "r²SCAN+rVV10 with PAW at 450 eV, in the DFT code. The learned potential PET-MAD searched for the face's reconstruction and the film's placing, and DFT relaxed the lowest that it found, with the ceramic's lower half held and the film's outer layers rigid. There is no dipole correction. The search left different reconstructions on the slab's top and its underside. The ceramic's surface energy is that of a slab with the lower of those two reconstructions on both sides, by r²SCAN+rVV10, with its own PAW datasets and a smooth cutoff centred on 540 eV. The metal's surface energy is for the film's own strain, by r²SCAN+rVV10, with its own PAW datasets and a smooth cutoff centred on 480 eV. The crystal was strained in the plane as the film is, and its planes' spacing was relaxed. A slab of eight such planes, with one cell in the plane and so no room to reconstruct, was relaxed, and counted from that crystal. With no strain that method gives 2.90 J/m², against 2.91 at 450 eV in the DFT code. Each material's crystal, the ceramic's surface energy and an insulator's band edges were calculated once beforehand, and aren't among this design's timed runs. The crystals and edges are from the DFT code.", "check_against_measurements": {"summary": "The work of adhesion was compared with published wetting, mostly read at second hand (Harding 1970, Ogino 1973, Li 1992, Gladkikh 2015, and others). Nearly all is of liquid drops, whose works were divided by 0.78, the median ratio of the liquids' measured tensions to the calculated surface energies. On 46 pairs, changes were 0.73 J/m² off, against 0.84 for predicting none, but changes of substrate alone were no better than predicting none, and Fe, Co and Ni on silica came out about 1 J/m² too low. So the least change is supported only for a change of metal. A single contact angle, fitted to all pairs, does better, at 0.60. Pairs that reacted in the laboratory were left out, though some are allowed here, such as Ti on MgO. The angle was not scored, and the height and the barrier are unchecked. Three pairs that were found later, on Y₂O₃ and BaTiO₃, were missed by 0.4 to 0.6 J/m², and leave those figures nearly as they are. Only 16 of the listed crystals were compared, so the rest are unchecked, as are films of Sb, Bi and compounds.", "properties": {"work of adhesion": {"bar": "missed, with an error in a change of 0.73 J/m² where at most 0.45 was allowed, and 73% of signs right where 80% were needed", "least_change_taken_as_resolved": "0.8 J/m²"}}, "failed": {"a work of adhesion's change between two substrates": "an error in a change of 0.68 J/m², against a bar of 0.45 and 0.60 for predicting no change"}}, "warnings": ["The pair was screened for reactions by a potential with no spin, which can miss this metal's."], "caution": "Some of these results are doubtful; see the notes after them.", "work_of_adhesion_J_per_m2": null, "work_to_part_J_per_m2": null, "work_to_part_before_sides_relax_J_per_m2": null, "work_to_part_by_PET_MAD_J_per_m2": null, "given_back_as_sides_relax_J_per_m2": null, "contact_angle_degrees": null, "metal_surface_energy_J_per_m2": 2.9, "ceramic_surface_energy_mean_of_both_faces_J_per_m2": 1.08, "first_layer_above_highest_ceramic_atom_angstrom": 1.54, "first_layer_to_nearest_ceramic_atom": {"Ni–O": {"least_angstrom": 1.98, "mean_angstrom": 2.73, "film_atoms": 12, "film_atoms_near_the_least": 4, "near_means_within_angstrom": 0.35}, "Ni–Al": {"least_angstrom": 2.39, "mean_angstrom": 3.59, "film_atoms": 12, "film_atoms_near_the_least": 2, "near_means_within_angstrom": 0.35}, "Ni–P": {"least_angstrom": 3.08, "mean_angstrom": 3.57, "film_atoms": 12, "film_atoms_near_the_least": 5, "near_means_within_angstrom": 0.35}}, "in_the_top_angstrom_of_a_cell_of_the_bare_face": "6 O, 1 P and 1 Al, for the reconstruction under the film", "area_angstrom2": 67.5, "film_principal_strains": [-0.0021, -0.0619], "angle_as_laid_between_film_shortest_in_plane_bond_and_face_shortest_repeat_degrees": 0.0, "k_mesh": [5, 2, 1], "electron_barrier_with_HSE06_edges_eV": null, "ceramic_HSE06_gap_on_its_mesh_eV": 7.83, "barrier_range_over_the_middle_atoms_eV": null, "barrier_definition": "The bulk's HSE06 conduction edge, lined up on the electrostatic potential at the slab's middle atoms, less the slab's r²SCAN+rVV10 Fermi level. The range is the span of those atoms' line-ups. That span is between single sites of a thin, relaxed slab, and isn't the mean's error. In 173 test designs the innermost atoms alone moved the mean by at most about 0.25 eV.", "bulk_HSE06_and_r2SCAN_edges_seconds_on_16_CPUs": 29, "crystals": ["AlPO₄ is indexed in P3221, with a = 4.892 Å, c = 10.889 Å, as DFT relaxed it. It started from the Crystallography Open Database's entry 9006404, which PET-MAD relaxed first."], "structure_relaxed_by_PET_MAD": {"cell_angstrom": [[-1.635, 4.611, 0.0], [-13.004, -4.611, 0.0], [0.0, 0.0, 27.29]], "elements": ["O", "O", "Al", "P", "O", "O", "O", "O", "Al", "P", "O", "O", "O", "O", "P", "Al", "O", "O", "O", "O", "Al", "P", "O", "O", "O", "O", "Al", "P", "O", "O", "O", "O", "P", "Al", "O", "O", "O", "O", "Al", "P", "O", "O", "O", "O", "Al", "P", "O", "O", "O", "O", "P", "Al", "O", "O", "Ni", "Ni", "Ni", "Ni", "Ni", "Ni", "Ni", "Ni", "Ni", "Ni", "Ni", "Ni", "Ni", "Ni", "Ni", "Ni", "Ni", "Ni", "Ni", "Ni", "Ni", "Ni", "Ni", "Ni", "Ni", "Ni", "Ni", "Ni", "Ni", "Ni", "Ni", "Ni", "Ni", "Ni", "Ni", "Ni", "Ni", "Ni", "Ni", "Ni", "Ni", "Ni", "Ni", "Ni", "Ni", "Ni", "Ni", "Ni"], "positions_angstrom": [[-1.717, 0.103, 5.5], [-8.666, -0.375, 5.698], [-10.153, 0.272, 6.578], [-2.865, 0.334, 6.524], [-6.642, 1.108, 6.206], [-12.234, -3.357, 6.301], [-3.799, -0.872, 6.6], [-11.198, -1.119, 6.672], [-0.454, 0.154, 6.848], [-7.737, 0.216, 6.794], [-3.781, 1.554, 6.367], [-9.745, -3.112, 6.532], [-1.946, 0.547, 7.758], [-8.841, 1.001, 7.563], [-11.101, -2.605, 7.008], [-5.375, 2.04, 6.966], [-7.082, -0.817, 7.722], [-1.296, 3.596, 7.93], [-11.295, -2.778, 8.524], [-5.792, 1.951, 8.684], [-7.218, -1.161, 9.461], [-1.533, 3.453, 9.464], [-3.398, -0.469, 9.555], [-10.554, -0.31, 9.564], [-2.412, 2.233, 9.752], [-8.168, -2.576, 9.836], [-11.553, -1.703, 9.888], [-5.867, 2.903, 9.888], [-0.629, 0.097, 9.94], [-8.128, 0.162, 10.161], [-13.199, -1.269, 10.173], [-5.662, -1.311, 10.255], [-9.587, 0.606, 10.322], [-2.24, 0.602, 10.261], [-5.233, 2.189, 11.098], [-11.091, -2.569, 11.373], [-9.922, 0.54, 11.814], [-2.721, 0.516, 11.974], [-5.43, 1.427, 12.584], [-11.45, -2.841, 12.845], [-1.96, 2.506, 13.306], [-7.799, -1.537, 13.211], [-12.268, -4.122, 13.008], [-6.999, 0.785, 12.771], [-10.087, 1.436, 13.282], [-2.652, 1.151, 13.381], [-12.195, -1.638, 13.418], [-6.577, -0.188, 14.97], [-10.131, -3.005, 13.655], [-4.187, 1.423, 13.729], [-7.598, -0.172, 13.843], [-13.756, -1.001, 14.005], [-2.108, 0.178, 14.391], [-8.951, 0.459, 14.309], [-15.317, -1.855, 16.491], [-13.774, 0.005, 16.207], [-11.407, -0.488, 16.503], [-9.162, 0.344, 16.425], [-6.799, 1.109, 16.491], [-17.563, -2.705, 16.501], [-16.187, 0.434, 16.267], [-14.576, 2.296, 16.189], [-12.182, 1.823, 16.473], [-9.943, 2.627, 16.586], [-7.664, 3.326, 16.481], [-18.436, -0.439, 16.53], [-16.981, -1.191, 18.234], [-14.852, -0.396, 18.287], [-12.7, 0.33, 18.311], [-10.549, 1.098, 18.247], [-8.357, 1.852, 18.239], [-6.169, 2.623, 18.22], [-16.144, -3.496, 18.221], [-14.006, -2.736, 18.265], [-11.872, -1.986, 18.301], [-9.738, -1.177, 18.236], [-7.54, -0.429, 18.25], [-5.325, 0.327, 18.256], [-15.519, -1.969, 20.057], [-13.351, -1.201, 20.057], [-11.184, -0.432, 20.057], [-9.017, 0.336, 20.057], [-6.85, 1.104, 20.057], [-17.686, -2.738, 20.057], [-16.336, 0.336, 20.057], [-14.169, 1.104, 20.057], [-12.001, 1.873, 20.057], [-9.834, 2.641, 20.057], [-7.667, 3.41, 20.057], [-18.503, -0.432, 20.057], [-17.011, -1.201, 21.79], [-14.844, -0.432, 21.79], [-12.676, 0.336, 21.79], [-10.509, 1.105, 21.79], [-8.342, 1.873, 21.79], [-6.175, 2.641, 21.79], [-16.194, -3.506, 21.79], [-14.026, -2.738, 21.79], [-11.859, -1.969, 21.79], [-9.692, -1.201, 21.79], [-7.525, -0.432, 21.79], [-5.357, 0.336, 21.79]]}, "structure_relaxed_by_DFT": {"cell_angstrom": [[-1.635, 4.611, 0.0], [-13.004, -4.611, 0.0], [0.0, 0.0, 27.29]], "elements": ["O", "O", "Al", "P", "O", "O", "O", "O", "Al", "P", "O", "O", "O", "O", "P", "Al", "O", "O", "O", "O", "Al", "P", "O", "O", "O", "O", "Al", "P", "O", "O", "O", "O", "P", "Al", "O", "O", "O", "O", "Al", "P", "O", "O", "O", "O", "Al", "P", "O", "O", "O", "O", "P", "Al", "O", "O", "Ni", "Ni", "Ni", "Ni", "Ni", "Ni", "Ni", "Ni", "Ni", "Ni", "Ni", "Ni", "Ni", "Ni", "Ni", "Ni", "Ni", "Ni", "Ni", "Ni", "Ni", "Ni", "Ni", "Ni", "Ni", "Ni", "Ni", "Ni", "Ni", "Ni", "Ni", "Ni", "Ni", "Ni", "Ni", "Ni", "Ni", "Ni", "Ni", "Ni", "Ni", "Ni", "Ni", "Ni", "Ni", "Ni", "Ni", "Ni"], "positions_angstrom": [[-1.717, 0.103, 5.5], [-8.666, -0.375, 5.698], [-10.153, 0.272, 6.578], [-2.865, 0.334, 6.524], [-6.642, 1.108, 6.206], [-12.234, -3.357, 6.301], [-3.799, -0.872, 6.6], [-11.198, -1.119, 6.672], [-0.454, 0.154, 6.848], [-7.737, 0.216, 6.794], [-3.781, 1.554, 6.367], [-9.745, -3.112, 6.532], [-1.946, 0.547, 7.758], [-8.841, 1.001, 7.563], [-11.101, -2.605, 7.008], [-5.375, 2.04, 6.966], [-7.082, -0.817, 7.722], [-1.296, 3.596, 7.93], [-11.295, -2.778, 8.524], [-5.792, 1.951, 8.684], [-7.218, -1.161, 9.461], [-1.533, 3.453, 9.464], [-3.398, -0.469, 9.555], [-10.554, -0.31, 9.564], [-2.412, 2.233, 9.752], [-8.168, -2.576, 9.836], [-11.553, -1.703, 9.888], [-5.867, 2.903, 9.888], [-0.629, 0.097, 9.94], [-8.14, 0.162, 10.135], [-13.196, -1.267, 10.153], [-5.663, -1.296, 10.219], [-9.593, 0.608, 10.335], [-2.243, 0.6, 10.29], [-5.269, 2.206, 11.117], [-11.078, -2.587, 11.325], [-9.93, 0.534, 11.816], [-2.676, 0.487, 11.98], [-5.473, 1.467, 12.626], [-11.454, -2.852, 12.799], [-1.943, 2.499, 13.268], [-7.75, -1.584, 13.15], [-12.258, -4.144, 12.926], [-7.023, 0.758, 12.69], [-10.082, 1.413, 13.314], [-2.634, 1.15, 13.38], [-12.216, -1.654, 13.343], [-6.536, -0.184, 14.878], [-10.136, -2.997, 13.604], [-4.172, 1.426, 13.693], [-7.58, -0.21, 13.781], [-13.756, -0.984, 13.989], [-2.122, 0.186, 14.408], [-8.94, 0.384, 14.253], [-15.299, -1.877, 16.494], [-13.736, -0.063, 16.192], [-11.39, -0.517, 16.51], [-9.163, 0.324, 16.386], [-6.817, 1.117, 16.453], [-17.583, -2.717, 16.51], [-16.147, 0.421, 16.301], [-14.539, 2.251, 16.176], [-12.173, 1.791, 16.469], [-9.922, 2.604, 16.581], [-7.653, 3.304, 16.43], [-18.432, -0.456, 16.509], [-16.963, -1.205, 18.216], [-14.841, -0.398, 18.283], [-12.682, 0.326, 18.314], [-10.521, 1.083, 18.236], [-8.34, 1.848, 18.232], [-6.148, 2.625, 18.221], [-16.141, -3.514, 18.196], [-13.999, -2.744, 18.268], [-11.852, -1.993, 18.302], [-9.713, -1.19, 18.223], [-7.527, -0.437, 18.216], [-5.322, 0.316, 18.226], [-15.507, -1.976, 20.06], [-13.34, -1.207, 20.06], [-11.172, -0.439, 20.06], [-9.005, 0.33, 20.06], [-6.838, 1.098, 20.06], [-17.674, -2.744, 20.06], [-16.324, 0.33, 20.06], [-14.157, 1.098, 20.06], [-11.99, 1.866, 20.06], [-9.822, 2.635, 20.06], [-7.655, 3.403, 20.06], [-18.491, -0.439, 20.06], [-16.999, -1.207, 21.794], [-14.832, -0.439, 21.794], [-12.665, 0.33, 21.794], [-10.497, 1.098, 21.794], [-8.33, 1.866, 21.794], [-6.163, 2.635, 21.794], [-16.182, -3.513, 21.794], [-14.015, -2.744, 21.794], [-11.847, -1.976, 21.794], [-9.68, -1.207, 21.794], [-7.513, -0.439, 21.794], [-5.346, 0.33, 21.794]]}, "notes_on_the_results": {"warnings": ["The ceramic's top, from which the height is taken, is at its highest O, and 0.63 Å above the bare face's. Of the atoms in its outer 1 Å, 5 of 7 O have risen by 0.11 to 1.08 Å, 2 of 2 Al have risen by 0.12 to 0.75 Å and 2 of 2 P have risen by 0.30 to 0.42 Å. The rest have kept their heights within 0.1 Å.", "The film wasn't laid on the reconstruction whose surface energy is given, but on a costlier one. On the lower one its height, its structure and any barrier could differ a good deal.", "To fit the cell, the film's area is reduced by over 5%. The metal's surface energy is that strained film's. The comparison with measurements used unstrained ones, so it doesn't test this one."], "why_null": "Values of work_of_adhesion_J_per_m2, work_to_part_J_per_m2, work_to_part_before_sides_relax_J_per_m2, work_to_part_by_PET_MAD_J_per_m2, given_back_as_sides_relax_J_per_m2, contact_angle_degrees, electron_barrier_with_HSE06_edges_eV and barrier_range_over_the_middle_atoms_eV that aren't known to be sound are left out."}, "run_times": ["search of a film's placings with PET-MAD (102 atoms): 214 s on 16 vCPUs (AMD EPYC).", "r²SCAN+rVV10 relaxation of a slab (102 atoms): 284 s on 60 vCPUs (Intel Xeon).", "r²SCAN+rVV10 relaxation of a slab, 4 runs (48 to 54 atoms): 97 to 342 s each on 16 vCPUs (AMD EPYC, Intel Xeon).", "r²SCAN+rVV10 levels of a slab (102 atoms): 64 s on 60 vCPUs (AMD EPYC).", "r²SCAN+rVV10 relaxation of a metal's crystal and slab, 2 runs (8 atoms): 32 to 86 s each on 16 vCPUs (AMD EPYC, Intel Xeon)."]}